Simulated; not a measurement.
{"formula": "HfRh", "space_group": "Pm-3m", "property": "sound speeds, the Debye temperature, and rough estimates of the thermal conductivity", "method": {"name": "Christoffel's equation for sound, starting from the crystal as relaxed in r²SCAN+rVV10", "program": "dft", "in_general": "The elastic constants, from strained cells in the ground state's own method, give the speeds and the Debye temperature. Cahill's model gives the conductivity of a glass, and Slack's formula a rough one for the crystal, with no scattering calculated and the anharmonicity guessed from Poisson's ratio. In our test on 51 measured crystals, with r²SCAN's elastic constants, Slack's was typically off by a factor of 2.6, either way. The ground state's own program gives the stresses. Our own scripts fit the elastic constants to them, and apply the published formulas."}, "caution": "Some of these results are doubtful; see the notes after them.", "structure": {"cell": {"a": 3.242}, "sites": [["Hf", "1a", 0, 0, 0], ["Rh", "1b", 0.5, 0.5, 0.5]], "relaxed_in": "r²SCAN+rVV10", "starting_structure": "a measured one from the Crystallography Open Database"}, "values": {"longitudinal_sound_speed_of_a_polycrystal_in_km/s": null, "shear_sound_speed_of_a_polycrystal_in_km/s": null, "Debye_mean_of_the_sound_speeds_in_km/s": null, "highest_sound_speed_in_any_direction_in_km/s": null, "lowest_sound_speed_in_any_direction_in_km/s": null, "acoustic_impedance_of_a_polycrystal_in_MRayl": null, "Debye_temperature_from_the_elastic_constants_in_K": null, "least_lattice_thermal_conductivity_at_300_K_by_Cahill's_model_in_W/(m_K)": null, "lattice_thermal_conductivity_at_300_K_by_Slack's_formula_in_W/(m_K)": null}, "notes_on_the_results": {"notes": ["Sound, from the elastic constants by the DFT code's r²SCAN+rVV10: there are no speeds to give.", "Elastic constants in GPa (atoms relaxed under strains of about 2%): C₁₁ = 196, C₁₂ = 194, C₄₄ = 59.0.", "Hill's mean would give a bulk modulus of 195 GPa and a shear modulus of 19.1 GPa. Those may be far off, and don't count as results, since a strain in the proportions ε₁ = ε₂ = −0.5, ε₃ = 1 costs too little to tell whether the crystal is mechanically stable."]}, "run_times": {"this_calculation": ["r²SCAN+rVV10 relaxation in a fixed cell for the elastic constants, 2 runs (2 atoms, 25×25×25 k-mesh, 1 step): 15 to 16 s each on 16 vCPUs (AMD EPYC)."]}}